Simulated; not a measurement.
{"formula": "KCd(NO2)3", "space_group": "R3", "property": "large polarons", "method": {"name": "r²SCAN, by Fröhlich's model and Feynman's solution of it, from the band masses, the Born charges and the vibrations at Γ", "program": "dft", "known_error": "In our tests on six simple semiconductors and halides, the electrons' coupling lay within 20% of the value that follows from measurements in five (listed by Devreese, arXiv:cond-mat/0004497) and was half of it in CuCl (whose measured phonon we took from memory), and holes, edges of d or f bands and compounds of Pb, Bi or Po weren't tested."}, "notes": ["Masses are in electron masses, at the polar phonons' energy from each band edge, and α is the Fröhlich coupling. The model leaves out short-range forces, which can trap a carrier whatever its α.", "Here k is in the reciprocal vectors of the cell that is given.", "The remaining notes are on the crystal's structure and ground state.", "The gap in r²SCAN is typically 20 to 30% too narrow, by our tests."], "caution": "The crystal's structure or ground state is in some doubt; see the notes after the results.", "values": {"electron_frohlich_coupling": null, "electron_polaron_binding_meV": null, "electron_polaron_mass_m_e": null, "hole_frohlich_coupling": 9.8, "hole_polaron_binding_meV": null, "hole_polaron_mass_m_e": null, "mean_longitudinal_polar_phonon_meV": 26}, "structure": {"cell": {"a": 7.589, "c": 9.032}, "sites": [["K", "3a", 0, 0, 0], ["Cd", "3a", 0, 0, 0.4726], ["N", "9b", 0.1676, 0.3882, 0.317], ["O", "9b", -0.0004, 0.2331, 0.289], ["O", "9b", 0.1146, 0.7385, 0.4253]], "relaxed_in": "r²SCAN", "starting_structure": "a measured one from the Crystallography Open Database"}, "ground_state": {"method": "r²SCAN", "program": "dft", "energy_above_hull_meV_per_atom": 112, "magnetic_order": "none"}, "notes_on_the_results": {"notes": ["ε∞ is 2.72 and ε₀ is 7.47, and 1/ε∞ − 1/ε₀, as a mean over directions, is 0.234. The longitudinal polar modes that screen most lie between 12 and 50 meV. One mean stands for them only roughly.", "Electrons, at the zone-boundary point k = (0.5, 0, 0.5): the conductivity mass is 13, and α uses ⟨√m⟩² = 12. Summed over the polar modes, α is 19.80, and with a mean phonon of 26 meV the length √(ħ/2mω) is 3.4 Å. The polaron is bound by 1170 meV, and its mass is 53000. With the band's anisotropy, the coupling adds to the polaron's mass, to first order, as α = 25.24 would in a round band. By direction and band, the masses run from about 5.2 to 70 or more, so one mass stands for them only roughly. The polaron's binding and mass are unsure, since so strongly coupled a carrier may well trap itself and hop, which a large polaron's model doesn't describe. Many carriers would lie further from the edge than the band was followed, so the conductivity mass and the polaron's mass are rough. None of these numbers for the electrons counts as a value, since in r²SCAN another valley at the zone-boundary point k = (0, 1, 0.5), or a flat stretch of the band, lies within 0.05 eV of their edge, and the model leaves that out.", "Holes, at Γ: the conductivity mass is 1.7, and α uses ⟨√m⟩² = 3.0, over 2 bands. Summed over the polar modes, α is 9.80, and with a mean phonon of 26 meV the length √(ħ/2mω) is 6.9 Å. The polaron is bound by 346 meV, and its mass is 190. The bands' mixing, which is left out, would make the polaron heavier. By direction and band, the masses run from about 0.75 to 440 or more, so one mass stands for them only roughly. The polaron's binding and mass count as no value, since so strongly coupled a carrier may well trap itself and hop, which a large polaron's model doesn't describe. The conductivity mass and the polaron's mass are unsure, since they depend on how the band is interpolated and averaged between the calculated directions. At 0.59 Å⁻¹ from this edge the band is still within 0.02 eV of it, so these carriers' values are rough.", "Each band within 0.12 eV of an edge is calculated out to 0.4 Å⁻¹ from it, and interpolated smoothly between the calculated directions. The conductivity mass is from the carriers' mean squared speed in those bands, by Boltzmann's weights. Their kT is set to two fifths of the phonons' energy, so that a parabolic band's current would be carried at that energy.", "For the coupling and the range of masses, a band is taken as a parabola in each direction, which understates α and the polaron's mass where it flattens further out. Where it doesn't reach the phonons' energy, the parabola is fitted where it comes nearest to that, and is rough. In the coupling, a split-off band counts by its Boltzmann factor at 300 K, or is left out if it's over 0.04 eV away and flat in some direction. A polaron's mass is the conductivity mass times the factor that Feynman's whole solution gives for the ellipsoid that best fits its band.", "The remaining notes are on the crystal's structure and ground state.", "Learned potentials relaxed some other structures of this formula and put them higher, and DFT didn't calculate them, so one may still be lower."]}, "run_times": {"this_property": ["r²SCAN DFPT Γ-point phonons, permittivity and Born charges with their ground state (11 atoms, 108 k-points, further k-points of its own for the field's response): 30 s on 16 vCPUs (Intel Xeon).", "r²SCAN single point with band energies (11 atoms, 54 k-points, bands at 189 k-points): 15 s on 16 vCPUs (Intel Xeon).", "r²SCAN single point with band energies, 4 runs (11 atoms, 54 k-points): from 6 s (bands at 3 k-points) to 36 s (bands at 77 k-points) on 4 vCPUs (Intel Xeon), summing to 62 s.", "r²SCAN single point with band energies (11 atoms, 54 k-points, bands at 169 k-points): 25 s on 4 vCPUs (Intel Xeon).", "Together these used 18 vCPU-minutes."]}}